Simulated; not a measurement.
{"film": "amorphous InGaZnO₄", "defect": "one added H", "method": "Plane-wave PAW DFT in VASP 6.6.1, with the potentials In_d, Ga_d_GW, Zn, O and H, at 450 eV, in a periodic amorphous cell of about 72 metal atoms, made self-consistent at the one k-point (¼, ¼, ¼). Each run begins with a rough one in PBEsol, which in a charged cell gives a BRMIX warning, as it starts from neutral atoms. Every run is a single point at a structure that r²SCAN relaxed in our DFT code, in a cell that a learned potential had quenched. A defect's structure is a minimum from a search about one site. It needn't be the lowest there, nor its charge the stable one. The cell has one defect for about 100 O, and a uniform background cancels any charge. Its O are matched to the perfect film's by the least movement, which also names any vacant site, and a distance from the defect is from the nearest of that site and its H. r²SCAN and LAK are meta-GGAs, and HSE06 is a screened hybrid. A quadrupole coupling, as NMR sees it, is C_Q = eQV_zz/h, where V_zz is the largest principal value in size of the electric field gradient at the nucleus, with the atoms at rest and no spin. η is that tensor's asymmetry, from 0 to 1, and near 1 the sign of C_Q means little. Q is 2.85783 for ²H, −25.58 for ¹⁷O, 772 for ¹¹⁵In, 107 for ⁷¹Ga and 122 for ⁶⁷Zn, in mb (Pyykkö, Mol. Phys. 116, 1328, 2018), the last good to 8%. The cores are frozen, so their polarisation is left out. The atoms described are any H, any hydroxyl's O, the nearest metal to any H on metal and, where electrons are trapped, the nearby metal or pair of metals whose spheres gain most s electrons in r²SCAN. Beside an H, those must also match the metals that hold the electrons in our DFT code. If that leaves no O or no metal, the most changed one is added, which is that within 4 Å whose 1s level the defect moves most, up or down. In, Ga and Zn count as bonded to O within 2.65, 2.35 and 2.5 Å, and to H within 2.45, 2.2 and 2.25, and H to O within 1.3.", "film's_making": "The film is modelled by 8 cubic, periodic and stoichiometric cells of 168 atoms, with no surface and no hydrogen of their own. A learned potential cooled each from a melt, at 10 K/ps from 1,900 to 700 K, at no pressure. r²SCAN relaxed the cells to zero pressure, though a cube keeps a shear stress of about 1 GPa, and aged them: it put a vacancy (neutral, and +2) or a proton at each O, or a hydride beside each metal atom, relaxed, undid that and relaxed again, and kept any form that was over 0.04 eV lower with no O–O or metal–metal bond. A wider search can still find lower ones. A sputtered or ALD film isn't made so, and its structure may differ.", "known_errors": "Against PySCF's r²SCAN with all electrons in 11 small molecules, the gradients at In, Ga and Zn were on average 10 to 12% too small with the usual potentials, and 2 to 4% with semicore ones, which free the next s and p shells. With either they were about 4% too small at O, and 3% too large at H. In four cells of amorphous InGaZnO₄, semicore potentials raised In's by 10%, Ga's by 9% and Zn's by 4%. No value here is corrected for that. In five defects' cells with the usual potentials, a cutoff of 600 eV or four k-points moved an element's in r²SCAN by under 1% on average. No larger cell was tried, and no second code has repeated a film.", "lab_check": "Against seven measured couplings of Zn, Ga and O in crystalline oxides and hydroxides, r²SCAN's median miss was 20%, which misses our bar of 15%, LAK's 20% and HSE06's 18%. r²SCAN's were 20 to 26% too small at three Ga, 43% at the one Zn, and up to 17% too large at three O. With semicore potentials, which we tried afterwards, its median miss was 18%. We found none at In or H, or in a film.", "series": "Quadrupole couplings: added H atoms in amorphous InGaZnO₄", "cell": {"name": "cell 3, site 151", "atoms_with_no_defect": "In24 Ga24 Zn24 O96", "side_Å": 12.92, "film's_density_g/cm³": 5.84}, "charge": "−1", "hydrogen_is": "H on metal", "atoms_within_4_Å_of_the_defect_or_described_below,_by_their_numbers_in_this_cell,_xyz_in_Å": "H 168: 0.00 0.00 0.00; Zn 66: -0.81 -1.43 0.48; In 9: 1.49 0.99 -0.61; O 131: -0.97 1.33 -2.00; Zn 48: 1.31 -0.23 2.34; O 80: 0.31 -1.83 1.97; O 115: -2.55 -0.60 0.70; O 151: 2.62 0.04 0.87; In 19: -2.60 1.04 -0.61; O 124: 0.47 2.86 -0.28; O 163: 2.29 -0.52 -1.85; O 165: -0.19 -1.75 -2.64; O 96: 0.84 1.74 2.66; Ga 43: -1.10 -0.16 -3.10; O 140: -1.46 -3.02 -0.51; O 98: -2.71 -0.66 -1.97; Zn 59: -0.60 2.93 1.74; O 126: -2.24 2.64 0.69; Ga 42: -0.24 3.02 -2.09; Ga 45: 1.28 -3.32 1.45; In 1: 3.54 -1.48 -0.34; Ga 25: 1.50 -1.26 -3.33; O 101: 2.35 -3.15 -0.10; O 148: 3.03 2.27 -1.20", "about_this_form": ["This form came from a search for H on metal, which usually isn't the lowest at this charge: in r²SCAN a hydroxyl beside a metal–metal bond is often lower.", "The film doesn't go back once this defect is undone, so its changes include a lasting rearrangement."], "nuclei": [{"nucleus": "²H of atom 168", "is": "an H on metal", "neighbours_(and_how_many_O_each_metal_has)": "Zn at 1.71 Å (3 O), In at 1.89 Å (4 O); nearest O at 2.59 and 2.71 Å", "C_Q_MHz": {"r²SCAN": 0.069, "LAK": 0.071, "HSE06": 0.072}, "η": {"r²SCAN": 0.1, "LAK": 0.11, "HSE06": 0.09}}, {"nucleus": "¹⁷O of atom 131", "is": "the most changed O within 4 Å", "neighbours_(and_how_many_O_each_metal_has)": "Ga at 1.84 Å (4 O), Ga at 1.86 Å (5 O), In at 2.16 Å (5 O)", "from_the_defect_Å": 2.59, "in_the_perfect_film": "Ga at 1.87 Å (5 O), Ga at 1.91 Å (4 O), In at 2.19 Å (5 O), In at 2.38 Å (6 O)", "moved_from_there_Å": 0.88, "in_the_perfect_film_in_r²SCAN": {"C_Q_MHz": -1.78, "η": 0.29}, "C_Q_MHz": {"r²SCAN": 4.53, "LAK": 4.18, "HSE06": 4.73}, "η": {"r²SCAN": 0.3, "LAK": 0.29, "HSE06": 0.31}}, {"nucleus": "⁶⁷Zn of atom 66", "is": "the nearest metal to an H on metal", "neighbours": "O at 1.91, 1.94 and 1.98 Å; H at 1.71 Å; nearest metal Zn at 2.87 Å", "from_the_defect_Å": 1.71, "in_the_perfect_film": "O at 1.87, 1.93, 2.04 and 2.14 Å; nearest metal Zn at 2.68 Å", "moved_from_there_Å": 1.08, "in_the_perfect_film_in_r²SCAN": {"C_Q_MHz": -26.0, "η": 0.83}, "C_Q_MHz": {"r²SCAN": 21.0, "LAK": 21.2, "HSE06": 21.3}, "η": {"r²SCAN": 0.8, "LAK": 0.78, "HSE06": 0.81}}], "other_atoms_within_4_Å": {"columns": "the atom (and its neighbours), its distance from the defect in Å, C_Q in MHz in the perfect film in r²SCAN, the same here in r²SCAN, LAK and HSE06, and η here in r²SCAN", "rows": ["In 9 (4 O and 1 H, was 5 O) 1.89 115 244 242 256 0.30", "Zn 48 (4 O) 2.70 -14.5 -15.3 -15.4 -16.1 0.29", "O 80 (GaZn2) 2.71 5.53 -3.93 -3.81 -4.01 0.95", "O 115 (InGaZn2) 2.71 3.03 2.31 2.07 2.47 0.72", "O 151 (In3Zn) 2.76 3.08 2.58 2.35 2.77 0.40", "In 19 (5 O, was 6 O) 2.87 -109 125 123 134 0.81", "O 124 (InGa2Zn, was InGa2) 2.91 4.13 4.04 3.87 4.18 0.48", "O 163 (In2Ga) 2.99 5.33 5.90 5.50 6.10 0.23", "O 165 (Ga3) 3.17 5.02 4.85 4.51 5.05 0.50", "O 96 (GaZn3) 3.29 -3.33 -3.51 -3.43 -3.61 0.76", "Ga 43 (5 O) 3.30 -21.3 13.0 13.1 13.4 0.85", "O 140 (GaZn3) 3.39 -3.90 -2.63 -2.50 -2.72 0.46", "O 98 (In2GaZn) 3.41 -1.43 1.44 1.27 1.59 0.83", "Zn 59 (5 O, was 4 O) 3.46 14.7 12.4 12.7 12.6 0.99", "O 126 (In3Zn) 3.53 1.81 -1.90 -1.71 -2.02 0.49", "Ga 42 (4 O) 3.67 -30.3 24.0 24.1 25.1 0.46", "Ga 45 (4 O) 3.84 10.0 12.4 12.5 13.0 0.44", "In 1 (5 O) 3.86 93 -97 -96 -102 0.24", "Ga 25 (4 O) 3.87 24.6 20.6 20.8 21.6 0.40", "O 101 (In2Ga) 3.93 5.88 5.77 5.38 6.01 0.38", "O 148 (In2Ga) 3.97 5.19 5.23 4.82 5.47 0.31"]}, "run_times": ["r²SCAN ground state, with core levels and field gradients, in VASP, 2 runs (168 to 169 atoms): 440 to 604 s each on 16 vCPUs (AMD EPYC, Intel Xeon).", "LAK ground state, with core levels and field gradients, in VASP (169 atoms): 981 s on 16 vCPUs (AMD EPYC).", "HSE06 ground state, with core levels and field gradients, in VASP (169 atoms): 3,452 s on 16 vCPUs (AMD EPYC)."]}